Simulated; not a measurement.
{"formula": "In3GaP4", "space_group": "P-43m", "property": "point defect", "of": {"defect": "P on In's site"}, "method": {"name": "HSE06 supercell at one k-point, with the atoms held where r²SCAN left them after a search in PBEsol, and corrected for its size", "program": "VASP 6.6.1, with our DFT code for the band gap and the permittivities, and pydefect 0.10.1 for the correction", "known_error": "This sort of defect wasn't checked systematically, but donors' levels deeper than 0.1 eV were 0.3 eV from measured ones on average, and anion vacancies' 0.5 eV."}, "notes": ["Only the nearest neighbours are listed, so longer bonds may be left out.", "The remaining notes are on the crystal's structure and ground state.", "The gap in r²SCAN is typically 20 to 30% too narrow, by our tests."], "caution": "Some of these results are doubtful; see the notes after them.", "values": {"host_band_gap_eV": 1.57, "stable_charges": [2, 1, 0], "transition_levels": [{"charges": "+2/+1", "above_valence_band_eV": 1.08, "below_conduction_band_eV": 0.49}, {"charges": "+1/0", "above_valence_band_eV": 1.23, "below_conduction_band_eV": 0.34}]}, "structure": {"cell": {"a": 5.792}, "sites": [["In", "3c", 0, 0.5, 0.5], ["Ga", "1a", 0, 0, 0], ["P", "4e", 0.2388, 0.2388, 0.2388]], "relaxed_in": "r²SCAN", "starting_structure": "a calculated one from the Alexandria database"}, "ground_state": {"method": "r²SCAN", "program": "our DFT code", "energy_above_hull_meV_per_atom": 19, "magnetic_order": "none"}, "notes_on_the_results": {"notes": ["Charges from +2 to −2 were calculated, in a supercell of 48 atoms whose images lie 10.0 Å apart. There, at one mean-value k-point, away from Γ, VASP relaxed 16 defect structures with PBEsol, and then, with r²SCAN, the best at each charge that the defect held. A relaxation stops, often at its first step in the second functional, once it is predicted to gain under 4 meV more in the first or 8 meV in the second, and that gain is counted. One that runs out of steps may have up to 50 meV left. The size correction (after Kumagai and Oba) uses a static permittivity of 12.5.", "VASP then ran HSE06 on five of the defect's structures and on the perfect cell, with the atoms held. Those are the states that were stable in r²SCAN or might become so, and the hybrid hasn't tested any other charge. The valence-band top is the perfect cell's highest level, moved by r²SCAN's step from its k-point to the true top, and the gap of 1.6 eV is HSE06's by our DFT code.", "As the Fermi level rises through the gap, the defect's charge goes from +2 to +1, then 0. (+2/+1) lies 1.08 eV above the valence-band top and 0.49 eV below the conduction-band bottom. (+1/0) lies 1.23 eV above the valence-band top and 0.34 eV below the conduction-band bottom. No negative state was found to be stable in the gap (though the crossing (0/−1) lies only 0.11 eV inside the conduction band).", "Counting from the valence-band top, the study from r²SCAN's energies, in the same gap, has (+2/+1) at 0.95 eV; (+1/0) at 1.17 eV.", "At a charge of +2, it has 4 P at 2.26 Å, where In had 4 P at 2.55 Å. At a charge of +1, with one unpaired electron and 64% of the atoms' spin on three P, it has 4 P at 2.29 to 2.40 Å, where In had 4 P at 2.55 Å. At a charge of 0, it has 4 P at 2.32 to 2.46 Å, where In had 4 P at 2.55 Å.", "The charge +1 is stable by only 0.07 eV, which is within this method's error, so it may not be stable at all."]}, "run_times": {"this_property": ["Our DFT code, r²SCAN single point (8 atoms, 54 k-points): 4 s on 4 vCPUs (Intel Xeon 6975P-C).", "Our DFT code, HSE06 single point with band energies (8 atoms, 5×5×5 k-mesh, bands at 2 k-points): 37 s on 16 vCPUs (AMD EPYC).", "Our DFT code, r²SCAN single point with band energies (8 atoms, 5×5×5 k-mesh, bands at 4 k-points): 7 s on 4 vCPUs (AMD EPYC).", "Our DFT code, r²SCAN DFPT Γ-point phonons, permittivity and Born charges with their ground state (8 atoms, 108 k-points, 500-point k-mesh for the density and further k-points of its own for the field's response): 28 s on 16 vCPUs (AMD EPYC).", "pydefect, finite-size charge corrections, 19 runs: 2 to 3 s each on 4 vCPUs (AMD EPYC), summing to 42 s.", "Its runs, timed or not, include those on the perfect crystal, and the semilocal search for the defect's structures."]}}